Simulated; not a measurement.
{"formula": "ScRhF6", "space_group": "R-3", "property": "spin–orbit splittings at the band edges", "method": {"name": "r²SCAN with spin–orbit coupling", "program": "dft", "known_error": "In our tests on 11 semiconductors with no atom heavier than tellurium, r²SCAN's split-off energies were typically 5% under the measured ones (in Carrier and Wei, arXiv:cond-mat/0403409), while its gaps are usually too narrow, and its spin splittings have had only one test against measurement (Sakano et al., arXiv:1205.3005)."}, "notes": ["The bands, and so the gap, were made self-consistent with spin–orbit coupling, with no atom moved.", "The crystal has an inversion, which with time reversal keeps every level twofold, so no band's spins are split.", "Coordinates of k are in the reciprocal axes of the conventional cell.", "The remaining notes are on the crystal's structure and ground state.", "In our tests on compounds of Rh, Ir, Pd, Pt or Au with oxygen or a halogen, the gap in r²SCAN was typically 30 to 50% narrower than HSE06's, which may itself be too wide."], "structure": {"cell": {"a": 5.121, "c": 13.945}, "sites": [["Sc", "3a", 0, 0, 0], ["Rh", "3b", 0, 0, 0.5], ["F", "18f", 0.0053, 0.3712, 0.2494]], "relaxed_in": "r²SCAN", "starting_structure": "a calculated one, made by putting other elements into a structure from the Materials Project or the Crystallography Open Database and relaxing it with the learned potential PET-OMat"}, "values": {"r²SCAN_gap_without_the_coupling_eV": 2.42, "r²SCAN_gap_with_the_coupling_eV": 2.29, "valence_top_at": "zone-boundary point k = (0, 0, 1.5)", "conduction_bottom_at": "near k = (0, 0.31, 0.58)", "valence_split_off_energy_eV": 0.24, "valence_spin_splitting_meV": 0, "valence_spin_splitting_coefficient_α_eV_Å": 0, "conduction_spin_splitting_meV": 0, "conduction_spin_splitting_coefficient_α_eV_Å": 0}, "ground_state": {"method": "r²SCAN", "program": "dft", "energy_above_hull_meV_per_atom": 22, "magnetic_order": "none"}, "notes_on_the_results": {"notes": ["Without the coupling, the valence edge at the zone-boundary point k = (0, 0, 1.5) has three levels within 69 meV. With it, the second pair of levels there lies 217 meV lower than the first, and the third 272 meV lower. That fits one threefold level which the crystal field has split, with a split-off energy of 238 meV, though the levels' orbitals weren't examined. The coupling has the reverse of its sign in p orbitals, so papers often give this energy a minus sign.", "Without the coupling, the conduction edge isn't a threefold level that lies clear of the other bands, so it gets no split-off energy."]}, "run_times": {"this_property": ["r²SCAN+SOC single point with band energies (8 atoms, 98 k-points, with a search for the band edges): 43 s on 16 vCPUs (AMD EPYC)."]}}